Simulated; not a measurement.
{"formula": "Cs2RbPaS4", "space_group": "P2/m", "property": "electric field gradients and quadrupole couplings", "method": {"name": "r²SCAN+rVV10", "program": "dft", "known_error": "In our tests on 74 crystals, 83 quadrupole couplings of various elements lay typically 10% from the measured ones, and within 25% four times in five, though small ones can be far off."}, "notes": ["The gradients are for atoms at rest. Vzz is the tensor's principal value of largest size. A coupling is the size of eQVzz/h, for the isotope's tabulated quadrupole moment Q (Stone, IAEA, INDC(NDS)-0833, 2021). A site's number counts its element's sites in the structure's order. The gradients are calculated with harder PAW data than usual, which can change the gradients at elements other than Pa by about a tenth.", "Spin–orbit coupling is left out, which can move the gradients at and beside Pa. In our tests it moved some heavy elements' by next to nothing, and Bi's in Bi₂Se₃ by over half.", "The remaining notes are on the crystal's structure and ground state.", "Few compounds of Pa have been made, so a missing competing phase is likelier than usual.", "The gap in r²SCAN+rVV10 is typically 20 to 30% too narrow, by our tests.", "With spin–orbit coupling a gap in r²SCAN+rVV10 is usually too narrow, so it needn't be nearer the real one than the gap without."], "caution": "Some of these results are doubtful; see the notes after them.", "structure": {"cell": {"a": 7.929, "b": 4.242, "c": 8.303, "beta": 107.86}, "sites": [["Cs", "1a", 0, 0, 0], ["Cs", "1e", 0.5, 0.5, 0], ["Rb", "1f", 0, 0.5, 0.5], ["Pa", "1g", 0.5, 0, 0.5], ["S", "2m", 0.2995, 0, 0.6874], ["S", "2n", 0.31, 0.5, 0.3161]], "relaxed_in": "r²SCAN+rVV10", "starting_structure": "a calculated one from the Alexandria database"}, "values": {"sites": {"Cs1": {"Vzz_1e21_V_per_m2": -10.7, "asymmetry": 0.25, "isotope": "133Cs", "quadrupole_coupling_size_MHz": 0.887, "highest_NQR_line_MHz": 0.189}, "Cs2": {"Vzz_1e21_V_per_m2": -17.8, "asymmetry": 0.46, "isotope": "133Cs", "quadrupole_coupling_size_MHz": 1.48, "highest_NQR_line_MHz": 0.31}, "Rb": {"Vzz_1e21_V_per_m2": -6.63, "asymmetry": 0.7, "isotope": "87Rb", "quadrupole_coupling_size_MHz": 21.4, "highest_NQR_line_MHz": 11.5}, "Pa": {"Vzz_1e21_V_per_m2": 31.8, "asymmetry": 0.93, "Vzz_axis": "at 90° to its shortest bond (to S)"}, "S1": {"Vzz_1e21_V_per_m2": -1.25, "asymmetry": 0.25, "isotope": "33S", "quadrupole_coupling_size_MHz": 2.1, "highest_NQR_line_MHz": 1.06}, "S2": {"Vzz_1e21_V_per_m2": -4.05, "asymmetry": 0.04, "isotope": "33S", "quadrupole_coupling_size_MHz": 6.79, "highest_NQR_line_MHz": 3.4}}}, "ground_state": {"method": "r²SCAN+rVV10", "program": "dft", "energy_above_hull_meV_per_atom": 0, "magnetic_order": "none"}, "notes_on_the_results": {"notes": ["Where the asymmetry is near 1, Vzz's sign and axis say little."]}, "run_times": {"this_property": ["r²SCAN+rVV10 single point with electric field gradients (8 atoms, 144 k-points, 800 eV cutoff): 3.8 min on 4 vCPUs (Intel Xeon)."]}}